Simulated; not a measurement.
{"material": "amorphous SiO₂/largely crystalline HfO₂ with an oxide layer of 75% In and 25% V", "family": "dipole layers between amorphous silica and largely crystalline hafnia", "design": {"dopant": "In", "codopant": "V", "share": 25}, "added_cations_1e14_per_cm2": {"In": 5.44, "V": 1.81}, "method": "Learned potentials made this structure. NEP89 quenched the two films, and PET-MAD relaxed them, and then, with every mass set to 25 u, melted the middle of the stack at 5000 K, held it at 3200 K for 4.5 ps, cooled it to 1400 K in 9 ps and then to 100 K, and relaxed it. r²SCAN at 500 eV (PAW, Γ point, dipole correction) then relaxed it for up to 12 steps, towards 0.12 eV/Å. Atoms tagged 0 stayed where the potentials put them, and those tagged 2 moved as one body. The undoped stacks' and crystalline oxides' values were calculated beforehand in the DFT code, with the same PAW files. A threshold shift is the vacuum step of a blank, which is the same stack with a layer of HfO₂, less this stack's.", "check_against_measurements": "This method missed its check: for six elements, differences between mean shifts were 0.32 V off, where 0.25 was allowed and predicting no change gives 0.44. That supports a large change's direction, and not its size. The other quantities are unchecked. No measured shift was compared for In. No measured shift was compared for V.", "limits": "There is no silicon channel, gate metal or fixed charge, and the layer was put at the interface by hand. The potentials have no explicit long-range electrostatics. PET-MAD's energies favour large dipoles more than r²SCAN's do, so it probably exaggerates differences between layers. The slab's free faces can set its gap. The melt's height is fixed by an assumed volume for each oxide, which the added thickness mostly repeats.", "note": "This is one small glass. Its step scatters from glass to glass by 0.6 to 1.2 V, depending on the layer, so only the mean of many is a prediction. A state's shares are as the DFT code divides it among the atoms, and another division would give other shares.", "zero_of_the_shifts": "The blank only adds HfO₂ to HfO₂, which should shift nothing, yet its vacuum step lies 0.26 ± 0.05 V from that of the stack with no layer, for an unknown cause. So the zero of these shifts is unsure by about that much, and those from the blank were mostly more negative than the measured ones. This layer's mean shift is negative from the blank and positive from the stack with no layer, so the calculation doesn't show which way it moves a threshold.", "threshold_shift_of_all_cells_V": {"mean": -0.093, "standard_error": 0.066, "cells": 123, "mean_from_the_stack_with_no_layer": 0.174}, "r2SCAN": {"vacuum_step_hafnia_less_silica_eV": -1.814, "slab_gap_eV": 2.293, "highest_filled_state_shares": {"Si": 0.0, "O": 0.94, "Hf": 0.01, "In": 0.05, "V": 0.0}, "lowest_empty_state_shares": {"Si": 0.0, "O": 0.32, "Hf": 0.02, "In": 0.13, "V": 0.53}, "threshold_shift_V": 0.27, "largest_force_left_eV_per_angstrom": 0.089, "dopants": {"In": {"effective_coordination_number": 4.78, "oxygen_bond_angstrom": 2.135, "share_of_its_oxygens_on_Si": 0.12, "share_of_its_oxygens_on_Hf": 0.64}, "V": {"effective_coordination_number": 3.83, "oxygen_bond_angstrom": 1.714, "share_of_its_oxygens_on_Si": 0.12, "share_of_its_oxygens_on_Hf": 0.25}}, "Si_O_Si_bridges": 46, "oxygens_on_one_Si": 4, "O_O_bonds": 0}, "structure_from_the_learned_potentials": {"cell_angstrom": [10.5, 10.5, 29.0], "elements": "Si O Si Si Si O O O O Si O O Si O O O O O Si O O Si O O Si Si O Si O Si O O O O Si O O Si O Si O O O Si Si O Si Si Si O Si O O O Si O O O O O O O O Si O O O O O Si O O Hf O Hf O O O O O O Hf O O O Hf Hf O Hf O O Hf Hf Hf O O Hf O Hf O O Hf Hf Hf O Hf O O O Hf O O Hf Hf Hf O O O O O O Hf O O Hf O O O O O O O O O O Hf O O Hf Hf O O O O In O V O In In In O O O O O O In O In O V O O O O", "tags": "0000100111000100000111001101100111011011100001101100001110011011110010002212121222122121222221112111211221222211221221211221112222211111121111111111111111111111111111", "positions_angstrom": [[8.664, 9.329, 6.146], [10.185, 8.838, 6.085], [7.684, 6.596, 5.999], [7.259, 2.282, 8.425], [7.838, 8.887, 11.489], [2.057, 10.131, 6.067], [5.978, 1.662, 7.631], [2.563, 5.388, 11.162], [4.022, 7.436, 11.824], [2.747, 2.362, 9.023], [9.453, 3.037, 5.152], [3.985, 9.291, 7.542], [4.941, 5.082, 6.172], [0.407, 0.13, 9.731], [10.035, 4.465, 7.401], [1.264, 8.725, 8.13], [8.048, 9.364, 7.666], [1.68, 3.224, 8.198], [7.469, 8.053, 8.465], [3.284, 9.736, 12.851], [3.596, 7.226, 9.302], [1.673, 9.84, 13.246], [6.226, 5.941, 5.656], [8.746, 0.332, 5.535], [5.228, 4.346, 9.1], [3.799, 6.318, 10.662], [8.416, 2.32, 7.309], [8.329, 1.37, 11.177], [4.12, 3.168, 9.283], [5.539, 1.998, 6.085], [4.389, 0.881, 5.815], [0.12, 6.079, 12.111], [0.05, 8.047, 10.366], [7.655, 1.454, 9.71], [3.386, 0.126, 6.856], [2.031, 2.034, 10.453], [0.471, 4.733, 9.902], [2.026, 5.938, 6.019], [8.61, 10.284, 11.33], [3.688, 8.989, 11.444], [6.726, 3.742, 8.953], [6.88, 1.986, 5.162], [7.811, 8.13, 5.397], [4.512, 8.522, 8.843], [0.859, 4.606, 8.315], [7.375, 1.958, 12.306], [0.704, 1.209, 10.922], [1.22, 8.806, 6.509], [1.027, 4.919, 11.44], [5.062, 5.338, 10.378], [9.922, 4.499, 5.772], [8.8, 5.603, 5.377], [1.813, 5.718, 7.62], [5.887, 7.891, 8.324], [10.44, 7.652, 11.936], [0.902, 3.806, 12.678], [6.614, 9.006, 12.516], [4.932, 5.23, 7.775], [3.539, 5.602, 5.554], [2.326, 9.182, 10.565], [9.827, 2.054, 11.101], [0.9, 5.006, 5.256], [4.749, 9.403, 10.236], [1.013, 9.138, 9.65], [7.736, 8.136, 10.056], [8.93, 8.022, 12.433], [4.967, 3.49, 5.861], [1.839, 7.519, 5.766], [1.011, 8.393, 12.87], [8.409, 1.913, 5.738], [7.998, 6.759, 7.613], [3.024, 1.074, 8.1], [6.296, 5.242, 22.322], [7.408, 3.493, 22.032], [4.964, 10.479, 19.769], [10.129, 10.49, 21.834], [0.727, 6.895, 17.982], [7.738, 1.744, 23.846], [7.673, 5.325, 16.33], [4.929, 1.74, 23.798], [10.128, 3.486, 21.83], [3.632, 10.49, 23.421], [3.587, 9.029, 19.393], [2.16, 10.489, 22.029], [7.409, 10.495, 22.032], [2.07, 8.622, 18.149], [1.044, 1.74, 22.311], [6.04, 5.272, 20.101], [1.046, 8.74, 22.314], [2.488, 8.741, 23.844], [2.487, 1.742, 23.837], [8.884, 3.49, 23.419], [1.046, 5.239, 22.312], [9.953, 3.429, 19.685], [9.223, 8.5, 15.969], [6.809, 1.797, 16.271], [6.297, 8.744, 22.32], [8.857, 0.19, 17.571], [9.914, 7.054, 19.708], [0.859, 3.576, 18.229], [4.88, 10.493, 21.838], [4.741, 7.037, 19.738], [2.146, 5.218, 18.643], [8.883, 10.492, 23.421], [7.74, 5.241, 23.848], [10.131, 0.189, 15.784], [10.182, 1.741, 23.79], [4.93, 5.241, 23.797], [2.158, 6.99, 22.03], [6.294, 1.743, 22.321], [1.192, 10.078, 14.764], [3.47, 3.843, 17.978], [3.632, 6.989, 23.422], [3.63, 3.49, 23.421], [10.118, 0.045, 19.595], [10.127, 6.989, 21.83], [4.93, 8.74, 23.794], [3.695, 1.603, 19.432], [2.487, 5.24, 23.843], [6.519, 8.724, 16.046], [6.122, 1.817, 20.128], [8.886, 6.99, 23.422], [7.74, 8.746, 23.848], [0.81, 1.713, 20.145], [4.649, 3.472, 19.687], [3.512, 5.202, 20.124], [4.879, 6.99, 21.837], [10.182, 5.238, 23.787], [4.879, 3.49, 21.838], [2.159, 3.492, 22.026], [10.182, 8.735, 23.79], [8.602, 6.911, 18.045], [0.833, 8.694, 20.08], [5.934, 8.68, 20.306], [8.535, 3.519, 18.183], [7.711, 8.879, 17.732], [3.325, 6.835, 18.18], [7.408, 6.994, 22.037], [7.376, 1.774, 18.279], [7.37, 5.224, 18.487], [6.012, 3.51, 18.135], [8.84, 8.877, 19.54], [5.008, 5.936, 15.658], [0.791, 5.322, 20.179], [7.624, 8.7, 14.295], [8.828, 1.61, 19.76], [10.494, 3.64, 14.285], [8.887, 3.693, 13.98], [4.91, 2.847, 16.311], [4.726, 7.785, 16.512], [9.711, 6.48, 16.284], [7.153, 6.492, 14.016], [6.05, 7.115, 18.175], [3.05, 8.862, 16.508], [0.958, 10.458, 17.892], [8.586, 0.195, 14.567], [8.8, 5.28, 19.938], [2.181, 1.907, 17.966], [1.019, 0.524, 12.351], [7.489, 2.05, 14.314], [6.005, 3.714, 14.612], [6.489, 5.378, 15.045], [0.268, 5.035, 15.299], [3.322, 1.654, 16.285], [6.367, 10.378, 18.327], [0.101, 2.163, 15.242]]}, "structure_after_r2SCAN": {"cell_angstrom": [10.5, 10.5, 29.0], "elements": "Si O Si Si Si O O O O Si O O Si O O O O O Si O O Si O O Si Si O Si O Si O O O O Si O O Si O Si O O O Si Si O Si Si Si O Si O O O Si O O O O O O O O Si O O O O O Si O O Hf O Hf O O O O O O Hf O O O Hf Hf O Hf O O Hf Hf Hf O O Hf O Hf O O Hf Hf Hf O Hf O O O Hf O O Hf Hf Hf O O O O O O Hf O O Hf O O O O O O O O O O Hf O O Hf Hf O O O O In O V O In In In O O O O O O In O In O V O O O O", "tags": "0000100111000100000111001101100111011011100001101100001110011011110010002212121222122121222221112111211221222211221221211221112222211111121111111111111111111111111111", "positions_angstrom": [[8.664, 9.329, 6.146], [10.185, 8.838, 6.085], [7.684, 6.596, 5.999], [7.259, 2.282, 8.425], [7.955, 8.932, 11.418], [2.057, 10.131, 6.067], [5.978, 1.662, 7.631], [2.634, 5.426, 11.124], [4.077, 7.486, 11.8], [2.777, 2.379, 9.003], [9.453, 3.037, 5.152], [3.985, 9.291, 7.542], [4.941, 5.082, 6.172], [0.472, 0.172, 9.685], [10.035, 4.465, 7.401], [1.264, 8.725, 8.13], [8.048, 9.364, 7.666], [1.68, 3.224, 8.198], [7.469, 8.053, 8.465], [3.411, 9.841, 12.763], [3.604, 7.239, 9.301], [1.816, 9.913, 13.178], [6.226, 5.941, 5.656], [8.746, 0.332, 5.535], [5.255, 4.361, 9.098], [3.868, 6.348, 10.652], [8.416, 2.32, 7.309], [8.413, 1.386, 11.081], [4.14, 3.192, 9.27], [5.539, 1.998, 6.085], [4.389, 0.881, 5.815], [0.235, 6.13, 12.122], [0.152, 8.078, 10.367], [7.696, 1.389, 9.643], [3.386, 0.126, 6.856], [2.099, 2.058, 10.446], [0.494, 4.782, 9.897], [2.026, 5.938, 6.019], [8.751, 10.314, 11.258], [3.769, 9.041, 11.392], [6.746, 3.734, 8.977], [6.88, 1.986, 5.162], [7.811, 8.13, 5.397], [4.512, 8.522, 8.843], [0.859, 4.606, 8.315], [7.43, 2.014, 12.158], [0.762, 1.246, 10.877], [1.22, 8.806, 6.509], [1.107, 4.974, 11.397], [5.129, 5.369, 10.373], [9.922, 4.499, 5.772], [8.8, 5.603, 5.377], [1.813, 5.718, 7.62], [5.887, 7.891, 8.324], [10.572, 7.704, 11.931], [1.059, 3.829, 12.587], [6.743, 9.117, 12.439], [4.932, 5.23, 7.775], [3.539, 5.602, 5.554], [2.404, 9.245, 10.523], [9.892, 2.104, 11.02], [0.9, 5.006, 5.256], [4.821, 9.432, 10.194], [1.075, 9.183, 9.631], [7.812, 8.124, 10.036], [9.068, 8.111, 12.398], [4.967, 3.49, 5.861], [1.839, 7.519, 5.766], [1.153, 8.443, 12.86], [8.409, 1.913, 5.738], [7.998, 6.759, 7.613], [3.024, 1.074, 8.1], [6.748, 5.497, 21.988], [7.86, 3.747, 21.698], [5.31, 10.733, 19.458], [10.581, 10.745, 21.5], [1.107, 7.157, 17.646], [8.19, 1.998, 23.512], [8.036, 5.605, 16.043], [5.382, 1.995, 23.464], [10.58, 3.74, 21.496], [4.084, 10.744, 23.087], [3.974, 9.268, 19.088], [2.612, 10.744, 21.695], [7.861, 10.749, 21.698], [2.444, 8.881, 17.827], [1.496, 1.994, 21.977], [6.453, 5.528, 19.796], [1.498, 8.994, 21.979], [2.94, 8.995, 23.509], [2.939, 1.997, 23.503], [9.336, 3.744, 23.085], [1.498, 5.493, 21.978], [10.342, 3.685, 19.362], [9.504, 8.74, 15.768], [7.08, 2.006, 16.069], [6.749, 8.999, 21.986], [9.175, 0.415, 17.39], [10.33, 7.288, 19.408], [1.232, 3.862, 17.908], [5.332, 10.747, 21.504], [5.137, 7.292, 19.424], [2.543, 5.476, 18.314], [9.335, 10.747, 23.086], [8.192, 5.496, 23.514], [10.389, 0.38, 15.642], [10.634, 1.995, 23.456], [5.382, 5.496, 23.462], [2.61, 7.244, 21.696], [6.746, 1.998, 21.987], [1.448, 10.175, 14.708], [3.856, 4.088, 17.667], [4.084, 7.244, 23.088], [4.082, 3.744, 23.087], [10.474, 0.282, 19.303], [10.579, 7.243, 21.496], [5.382, 8.994, 23.459], [4.093, 1.869, 19.129], [2.939, 5.494, 23.508], [6.825, 8.98, 15.865], [6.527, 2.079, 19.814], [9.338, 7.245, 23.087], [8.192, 9.001, 23.513], [1.25, 1.949, 19.778], [5.048, 3.74, 19.379], [3.914, 5.457, 19.802], [5.331, 7.245, 21.503], [10.634, 5.493, 23.453], [5.331, 3.745, 21.504], [2.611, 3.746, 21.691], [10.634, 8.99, 23.455], [8.972, 7.145, 17.809], [1.254, 8.932, 19.763], [6.378, 8.927, 19.95], [8.92, 3.743, 17.87], [7.974, 9.066, 17.586], [3.707, 7.096, 17.877], [7.86, 7.248, 21.703], [7.738, 2.016, 18.021], [7.769, 5.445, 18.186], [6.39, 3.785, 17.836], [9.24, 9.102, 19.302], [5.309, 6.082, 15.483], [1.219, 5.594, 19.857], [7.912, 8.986, 14.155], [9.238, 1.881, 19.498], [10.724, 3.793, 14.2], [9.114, 3.851, 13.888], [5.178, 3.08, 16.059], [5.056, 7.976, 16.195], [10.052, 6.74, 16.026], [7.312, 6.672, 13.732], [6.433, 7.348, 17.874], [3.435, 9.129, 16.203], [1.28, 10.664, 17.594], [8.876, 0.428, 14.375], [9.218, 5.499, 19.635], [2.499, 2.137, 17.721], [1.067, 0.548, 12.301], [7.709, 2.224, 14.121], [6.267, 3.905, 14.371], [6.784, 5.56, 14.798], [0.569, 5.22, 15.115], [3.595, 1.874, 16.027], [6.7, 10.641, 18.047], [0.378, 2.343, 15.151]]}, "run_times": ["melt and quench of 2 cells with the learned potential PET-MAD, 64 runs (166 atoms): 2,128 to 5,548 s each on 4 vCPUs (AMD EPYC, Intel Xeon).", "r²SCAN relaxation, 127 runs (166 atoms): 118 to 1,987 s each on 16 vCPUs (AMD EPYC, Intel Xeon).", "HSE06 single point, 4 runs (166 atoms): 522 to 996 s each on 16 vCPUs (AMD EPYC, Intel Xeon)."]}